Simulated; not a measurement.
{"material": "amorphous Zr₈₉Hf₁₁ oxide", "nominal_atomic_percent": {"Hf": 3.67, "O": 66.67, "Zr": 29.67}, "how_its_cells_were_made": "The learned potential PET-MAD-S 1.6 cooled 6 melts of about 100 atoms (starting temperature 3500 to 4000 K) at 76 to 88 K/ps, with its pressure corrected to DFT's, to 45% of their starting temperature, and then to 300 K in a few ps. VASP, in r²SCAN+rVV10 without spin, then relaxed each glass's atoms and volume at 0 K. Springs kept the hot anions from pairing. So fast a quench leaves more disorder than a real glass has, and the composition may really crystallise or unmix.", "cell": "Number 3 of 6. One cell's values scatter about the glass's.", "atoms_in_the_cell": {"Hf": 4, "O": 66, "Zr": 29}, "structure": {"method": "A learned potential's quench, last relaxed in r²SCAN+rVV10 by our DFT code.", "cubic_cell_side_angstrom": 10.579, "positions_angstrom": {"Hf": [[8.1, 4.18, 4.57], [3.93, 5.04, 0.51], [9.53, 9.99, 6.44], [0.79, 2.55, 9.11]], "O": [[2.93, 0.52, 7.8], [0.05, 6.7, 1.96], [0.21, 2.96, 0.52], [1.6, 0.75, 9.82], [5.38, 5.86, 1.56], [9.46, 1.0, 1.27], [2.43, 4.64, 1.9], [0.97, 1.75, 3.15], [7.45, 10.21, 9.72], [4.21, 6.43, 3.98], [9.44, 3.42, 2.99], [2.72, 3.21, 9.02], [6.77, 5.69, 5.3], [0.9, 7.64, 4.3], [2.58, 1.01, 4.98], [4.77, 0.05, 0.41], [8.5, 9.01, 1.16], [7.56, 10.35, 3.17], [0.42, 9.21, 0.44], [0.52, 5.48, 10.44], [7.73, 7.01, 2.31], [0.46, 2.09, 7.17], [9.96, 7.09, 6.81], [5.66, 8.14, 10.54], [4.63, 3.52, 7.22], [7.98, 5.81, 7.68], [0.99, 9.66, 6.21], [5.38, 8.67, 7.55], [6.18, 8.09, 5.02], [8.06, 8.84, 7.45], [7.35, 3.17, 8.88], [4.73, 3.17, 0.59], [8.34, 4.65, 0.61], [9.83, 1.07, 5.11], [5.47, 0.46, 5.94], [6.73, 4.55, 3.09], [9.15, 6.15, 4.48], [7.37, 2.27, 3.9], [2.59, 3.41, 5.78], [2.91, 8.05, 7.4], [8.06, 0.76, 7.01], [4.75, 6.08, 7.29], [5.57, 8.81, 2.47], [4.18, 3.23, 3.51], [7.07, 1.72, 1.11], [7.33, 3.4, 6.3], [2.62, 6.0, 5.71], [5.21, 1.24, 8.5], [5.74, 5.59, 9.61], [9.47, 1.56, 9.21], [2.55, 10.03, 2.35], [9.82, 3.88, 5.78], [3.69, 9.13, 4.66], [2.63, 1.76, 1.18], [9.79, 3.91, 8.8], [3.08, 7.08, 1.27], [10.54, 9.88, 3.05], [1.0, 5.18, 7.45], [10.31, 9.98, 8.31], [2.99, 8.73, 9.89], [8.63, 7.14, 9.83], [5.09, 0.89, 2.98], [8.9, 8.75, 4.94], [0.54, 7.69, 9.02], [3.11, 5.91, 9.42], [1.0, 4.56, 3.99]], "Zr": [[9.22, 9.06, 9.78], [8.88, 2.61, 7.39], [7.18, 6.26, 0.41], [4.15, 7.58, 5.87], [3.14, 1.48, 3.05], [1.72, 9.51, 8.28], [5.85, 9.99, 4.23], [9.49, 8.04, 3.0], [6.14, 6.52, 3.43], [8.58, 2.69, 10.56], [0.85, 0.52, 1.24], [3.02, 4.82, 3.97], [6.49, 10.36, 7.88], [1.3, 7.29, 0.28], [5.98, 2.8, 2.45], [0.44, 6.0, 5.53], [6.35, 4.54, 7.74], [3.0, 4.85, 7.52], [1.64, 9.48, 4.34], [0.78, 2.57, 5.16], [7.99, 7.21, 6.12], [3.97, 8.89, 1.23], [0.26, 4.54, 1.82], [9.97, 5.94, 8.63], [3.95, 1.65, 6.6], [3.79, 1.55, 9.99], [9.05, 1.26, 3.23], [6.83, 10.14, 1.11], [4.51, 7.5, 8.96]]}}, "density": {"method": "The volume that VASP's r²SCAN+rVV10 gave after the learned potential's quench.", "known_error": "It was 4% from the measured density (root mean square) in 45 oxide glasses and dense films.", "g_per_cm3": 6.19}, "thermal_conductivity": {"method": "Calculated by the harmonic theory of Allen and Feldman, in r²SCAN+rVV10 without spin, by our plane-wave PAW DFT code. That relaxed the cell's atoms again at its volume, to 0.003 eV/Å, and found its force constants by perturbation theory, at 500 eV and Γ. They were interpolated to 4×4×4 wavevectors, with the long-ranged forces of the Born charges. A mode's diffusivity sums its couplings to the others by the heat flux, and we gave that sum's delta function a Gaussian's standard deviation of 1.1 meV, which is four spacings of the lower half of the modes. The modes have Bose–Einstein statistics, and the structure is frozen at every temperature. Anharmonicity, the long free paths of sound waves, any electrons' heat and a film's interfaces are left out.", "known_error": "It usually reads low, and it failed its check on films. For about 55 bulk oxide glasses at room temperature, it gave a median 0.8 of the measured value, and 0.65 to 1.1 for eight in ten. About a quarter of those were measured as diffusivities, which we multiplied by our own heat capacities. For 19 oxide and nitride films the median was 0.8 too, but that range was 0.5 to 1.6, and it predicted the changes between one laboratory's films no better than assuming none. In–Zn and In–Ga–Zn oxides read 0.45 to 0.75, and no oxide of Hf or Zr could be checked. Other temperatures are nearly unchecked, and the cold values can be much lower still, as Si₃N₄'s was at 100 K.", "at_300_k_w_per_m_k": 1.09, "along_x_y_and_z_at_300_k_w_per_m_k": [1.11, 1.07, 1.11], "by_temperature_w_per_m_k": {"100 K": 0.508, "150 K": 0.738, "200 K": 0.902, "250 K": 1.01, "300 K": 1.09, "400 K": 1.19, "500 K": 1.24, "600 K": 1.27}}, "dielectric_response": {"method": "Perturbation theory in r²SCAN+rVV10 by our DFT code, on a shifted 2×2×2 mesh, with the ions' part from the harmonic modes at Γ. One soft mode can dominate that part in a cell.", "known_error": "These weren't themselves checked against measurements. In 356 oxide cells both constants were a median 2% above those of a method in VASP, whose static constant erred by about 25% against measured oxides. That one was 1.6 to 1.8 times too high for five of nine films with much La or Zr, and only 0.4 to 0.6 of the four highest measured constants, those of Nb₂O₅, SrTa₂O₆, LaLuO₃ and a bismuth borate.", "electronic_dielectric_constant": 4.91, "static_dielectric_constant": 29.9, "mean_born_charges_e": {"Hf": 5.13, "O": -2.63, "Zr": 5.28}}, "run_times": ["r²SCAN+rVV10 relaxation, perturbation theory with a field and Allen–Feldman sums in our DFT code (99 atoms): 593 s on 16 vCPUs (AMD EPYC)."]}